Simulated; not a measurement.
{"formula": "HfN", "space_group": "Fm-3m", "property": "relaxed structure and ground state", "method": {"name": "rVV10", "program": "VASP 6.6.1", "in_general": "The crystal is relaxed with density functional theory in VASP, a plane-wave PAW code, using rVV10, a nonlocal van der Waals functional, with spin. DFT starts from a learned potential's guess (PET-MAD or PET-OMat) where that lies near the starting structure, and from the starting structure too where the guess goes far. A few collinear magnetic orders are tried wherever a moment survives, and the relaxation keeps the starting symmetry unless such an order lowers it. All this is at 0 K, for perfectly ordered crystals, without zero-point energy, spin–orbit coupling or a Hubbard U. VASP gives the energies, forces and stresses, and our own optimiser moves the atoms and the cell, with the stress corrected for the finite cutoff."}, "structure": {"cell": {"a": 4.581}, "sites": [["Hf", "4a", 0, 0, 0], ["N", "4b", 0.5, 0.5, 0.5]], "relaxed_in": "rVV10", "starting_structure": "a measured one from the Crystallography Open Database", "before_relaxation": {"space_group": "Fm-3m", "cell": {"a": 4.518}, "sites": [["Hf", "4a", 0, 0, 0], ["N", "4b", 0.5, 0.5, 0.5]]}}, "values": {"volume_Å3_per_atom": 12.01, "density_g_per_cm3": 13.3, "formation_energy_eV_per_atom": -1.708, "band_gap_eV": 0.0, "magnetic_order": "none"}, "measured": ["Measured at an unlisted temperature: a = 4.518 Å (Rudy, Metallurgical Transactions 1, 1249, 1970; COD 1539063). The relaxed volume is 4.2% larger."], "notes_on_the_results": {"notes": ["Relaxed HfN: space group Fm-3m, 2 atoms in the primitive cell, 12.01 Å³ per atom, 13.30 g/cm³", "Neighbours: Hf has 6 N at 2.29 Å and 12 Hf at 3.24 Å [HfN₆ octahedron]. N has 6 Hf at 2.29 Å.", "Formation energy: −1.708 eV per atom, from hcp Hf (space group P6_3/mmc) and N₂ molecules.", "Magnetism: no moments. No lower state came from starting with parallel spins.", "Band gap (rVV10): none, so it is a metal. The density of states at the Fermi level, averaged over about 0.1 eV, is 0.32 per eV per atom."]}, "run_times": {"this_calculation": ["VASP, rVV10 single point, 3 runs (2 atoms, light settings): from 8 s (12×12×12 k-mesh) to 17 s (6×6×6 k-mesh, spin-polarised) on 16 vCPUs (AMD EPYC), summing to 37 s.", "The learned potential PET-OMat, finite-difference Hessian to precondition DFT's relaxation, 2 runs (2 atoms): 8 to 9 s each on 4 vCPUs (AMD EPYC).", "VASP, rVV10 relaxation, 2 runs (2 atoms, 3 steps): 32 s (12×12×12 k-mesh) and 39 s (17×17×17 k-mesh) on 16 vCPUs.", "VASP, rVV10 single point with band energies (2 atoms, 12×12×12 k-mesh, bands at 145 k-points): 14 s on 16 vCPUs (AMD EPYC).", "Together these used 34 vCPU-minutes."]}}